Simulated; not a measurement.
{"formula": "FeRu6P4", "space_group": "P-6m2", "property": "magnetic ground state among collinear orders", "method": {"name": "r²SCAN", "program": "dft", "known_error": "On metals of V to Ni other than oxides and halides in our tests, it told rightly whether a magnet has a net moment or is an antiferromagnet in 82 of 96, made strong magnets' net moments 14% too large on average, and gave moments to 13 of 22 that have no magnetic order. Its competing phases and elements may have used any of our builds. Put on one zero, their energies agreed within 0.13 meV per atom in nine of ten, but about one magnetic run in fifty ended in another state."}, "notes": ["The moments are spins alone, and a site's is that within a sphere whose radius is about 0.4 of its atom's shortest bond.", "A label such as Ru1 counts that element's sites, in the structure's order.", "r²SCAN puts the magnetic metals Cr, Fe and Co too low in energy beside many of their compounds, so one that has been made can seem unstable, most of all where that element is among its competing phases.", "Plain r²SCAN's moments in the antiferromagnetic metals that we tested were about right where the measured ones are large, but 1 to 2 μB too high where those are about 2 μB or less. Plain r²SCAN also gives moments, small or large, to many metals that have no magnetic order."], "caution": "Some of these results are doubtful; see the notes after them.", "structure": {"cell": {"a": 6.913, "c": 3.561}, "sites": [["Fe", "1a", 0, 0, 0], ["Ru", "3j", 0.5357, 0.4643, 0], ["Ru", "3k", 0.191, 0.809, 0.5], ["P", "1c", "1/3", "2/3", 0], ["P", "3k", 0.8123, 0.1877, 0.5]], "relaxed_in": "r²SCAN", "starting_structure": "a calculated one from the Alexandria database"}, "values": {"magnetic_order": "antiferromagnetic", "kind_of_order_is_decided_in_this_method": false, "net_moment_μB_per_formula_unit": 0.0, "site_moments_μB": {"Fe": [3.5, -3.5], "Ru1": [0.04, -0.04]}, "list_of_orders": [{"order": "the ground state's order (spins opposed in all of the Fe–Fe pairs at 3.56 Å and none at 6.92 Å)", "energy_meV_per_magnetic_atom": -3.1}, {"order": "spins opposed in half of the Fe–Fe pairs at 3.56 Å and none at 6.92 Å", "energy_meV_per_magnetic_atom": -1.2}, {"order": "parallel spins", "energy_meV_per_magnetic_atom": 0}, {"order": "spins opposed in half of the Fe–Fe pairs at 3.56 Å and 1/3 at 6.92 Å", "energy_meV_per_magnetic_atom": 28}]}, "ground_state": {"method": "r²SCAN", "program": "dft", "energy_above_hull_meV_per_atom": 64}, "notes_on_the_results": {"notes": ["By their coarse meshes of k-points, the list's energies can be several meV off.", "The magnetic order is undecided, since the lowest states are too close to rank with confidence. One of them has a net moment of 4.4 μB per formula unit, and the values are for another. Spins are opposed in all of the Fe–Fe pairs at 3.56 Å. The spins form alternating (001) layers, 3.6 Å apart.", "This is the lowest state found from seven collinear starts. The list's distances and energies, per Fe, are from rougher runs with fewer k-points, on the structure relaxed from parallel spins. With the two compared states relaxed and with the full k-points, this state lies 1.5 meV per Fe below parallel spins. The list leaves out further states, from +44 up."]}}